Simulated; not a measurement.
{"formula": "Eu2VO4", "space_group": "C2/m", "property": "optical response and colour of a metal", "method": {"name": "r²SCAN+U (U = 1 eV on V)", "program": "dft", "known_error": "In our tests on 21 metals, its reflectance near 633 nm missed the measured one by 4 percentage points in the median, but by 19 to 28 in copper, TiN and AuAl₂, and in an earlier test by 38 in VN."}, "notes": ["The spectrum is that of independent particles, without local fields or spin–orbit coupling. The free electrons' damping isn't calculated, but taken as 0.1 eV. The transitions between bands are smeared by 0.1 eV, and their lifetimes, which would smooth peaks and dips, are left out.", "A reflectance is a flat surface's at normal incidence, and the colour is that of its mirror reflection in daylight. They and ε are means over polarisations. The film is free-standing and has that mean ε, and the sunlight is AM1.5G. The sphere is far smaller than the wavelength, and a value for a range is a mean over photon energy. The dip is the lowest clear local minimum from 390 to 750 nm, and its place is only rough.", "These are the figures of the magnetic order that is given, and can change much with that order. The plasma energy and colour can be far off if the moments are false. r²SCAN+U misplaces the f levels of Eu, so the transitions from or to them are unreliable.", "The lowest plasmon is taken as the first energy at which ε₁ rises through zero with an ε₂ under 2, or under 5 if that zero is sharp. The strongest peak of energy loss can lie far higher.", "The remaining notes are on the crystal's structure and ground state.", "r²SCAN can make the volume of a compound of divalent Eu 5% too small.", "r²SCAN+U can choose the wrong magnetic order, or give one to a crystal that really has none.", "With a U, an order of the d orbitals can distort a crystal far more than it really does."], "caution": "The crystal's structure or ground state is in some doubt; see the notes after the results.", "structure": {"cell": {"a": 13.006, "b": 3.769, "c": 3.855, "beta": 106.98}, "sites": [["Eu", "4i", 0.3555, 0, 0.3544], ["V", "2a", 0, 0, 0], ["O", "2b", 0, 0.5, 0], ["O", "2c", 0, 0, 0.5], ["O", "4i", 0.1677, 0, 0.1689]], "relaxed_in": "r²SCAN+U (U = 1 eV on V)", "starting_structure": "a measured one from the Crystallography Open Database"}, "values": {"unscreened_plasma_energy_of_free_electrons_eV": 1.3, "least_unscreened_plasma_energy_over_polarisations_eV": 0.57, "polarisation_of_plasmon_and_onset": "in the direction in which the crystal conducts best", "lowest_plasmon_eV": 1.64, "interband_onset_eV": null, "width_of_clear_window_above_plasmon_eV": 1.52, "reflectance_percent": {"450 nm": 14, "550 nm": 11, "633 nm": 8, "650 nm": 7}, "permittivity_at_633_nm": {"ε1": 3.1, "ε2": 0.35}, "dip_in_reflectance": {"wavelength_nm": 690, "reflectance_percent": 7}, "interband_ε2": {"0.5 eV": 14, "0.75 eV": 7.0, "1 eV": 4.4, "1.25 eV": 1.8, "1.5 eV": 0.97, "2 eV": 0.31, "3 eV": 0.68, "5 eV": 2.1}, "colour_CIELAB": {"L*": 39, "a*": -3, "b*": -10, "C*": 10}, "sunlight_absorbed_by_an_opaque_piece_percent": 79, "daylight_through_a_10_nm_film_percent": 94, "width_of_hyperbolic_range_eV": 0.46, "absorption_of_a_small_sphere_in_water_um2_per_um3": {"400 to 700 nm": 2.0, "700 to 1350 nm": 14}, "mean_interband_ε2_from_800_to_2500_nm": 4.7}, "ground_state": {"method": "r²SCAN+U", "program": "dft", "energy_above_hull_meV_per_atom": 0, "magnetic_order": "ferromagnetic", "kind_of_order_is_decided_in_this_method": false}, "notes_on_the_results": {"notes": ["The free electrons' plasma energy is 1.30 eV (2.0 along b, 1.0 along c and 0.6 perpendicular to the bc plane). The plasmon is given for light polarised in the direction in which the crystal conducts best. With the transitions between bands, the lowest plasmon lies at 1.64 eV, where that polarisation's ε₁ rises through zero and ε₂, with the free electrons' part, is 0.92.", "Up to 8 eV, the mean ε₂ of the transitions between bands has a local peak of 2.5 at 4.4 eV. For light polarised in the direction in which the crystal conducts best, the ε₂ of the transitions between bands is already over 1 at 0.3 eV, the lowest energy that is looked at, so no onset is given. But it falls under 1 higher up. Counting only energies below 5 eV, it stays there longest from 1.57 eV, and that stretch ends at 3.16 eV. It stays under 1 from the plasmon up to 3.16 eV, which is a clear window of 1.52 eV.", "At 633 nm, depending on the polarisation, the reflectance runs from 3 to 12%, a contrast of 10 points by the unrounded values.", "Between 0.5 and 5 eV, a small sphere of it in water absorbs with its most prominent peak at 1.30 eV, where its cross-section for each volume is 29 μm² per μm³ and ε is −3.2 + 1.9i for the polarisation that absorbs most. The sphere's plasmon needs ε₁ near −3.5 and a small ε₂.", "From 0.99 eV to 1.45 eV the crystal is hyperbolic: ε₁ is negative for one polarisation and positive for another, and in both larger in size than ε₂. The loss matters least at 1.20 eV, where ε is −4.7 + 2.7i along b and 3.1 + 1.5i perpendicular to the bc plane. Its lower end is set by the positive ε₁, and just beyond it ε is 2.1 + 2.2i perpendicular to the bc plane. Its upper end is set by the negative ε₁, and just beyond it ε is −1.2 + 1.3i along b.", "The remaining notes are on the crystal's structure and ground state.", "The crystal's structure is within 0.1 Å of space group I4/mmm.", "The crystal's relaxation began in space group I4/mmm with 7 atoms in the primitive cell, and didn't keep that symmetry.", "Learned potentials relaxed some other structures of this formula and put them higher, and DFT didn't calculate them, so one may still be lower.", "The lowest calculated mixture of competing phases rests on the fitted energy of V, with which that metal's compounds are usually off by 0.1 eV for each of its atoms, and seldom by over 0.3. Alloys and other metal-rich compounds of V are left out in r²SCAN+U, and one of them might lower the mixture.", "The magnetic order is undecided, since an order that lay near or below parallel spins in rougher runs has no final run on this structure.", "Relaxing the crystal in its magnetic order failed or led to another order, so its structure is not its own minimum.", "r²SCAN puts europium's filled 4f states too high, which often closes a gap, and then makes its magnetic order unreliable. In that functional the crystal's electrons nearly fill whole bands, so the real one may well be a semiconductor."]}, "run_times": {"this_property": ["r²SCAN+U single point with independent-particle optics (7 atoms, 972 k-points, 59 empty bands, spin-polarised): 54 min on 16 vCPUs (AMD EPYC)."]}}